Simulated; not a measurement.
{"formula": "ScPt6Ga", "space_group": "P4/mmm", "property": "relaxed structure and formation energy", "method": {"name": "r²SCAN", "program": "our DFT code", "known_error": "On alloys and other crystals with few anions or none in our tests, it missed measured formation enthalpies by 0.05 eV per atom and volumes by 1.5% on average. Its competing phases and elements may have used any of our builds. Put on one zero, their energies agreed within 0.13 meV per atom in nine of ten, but about one magnetic run in fifty ended in another state."}, "notes": ["A learned potential took the relaxation's first steps, and DFT finished it. No distortion of lower symmetry was looked for, except any that an order of spins or orbitals brings, so the crystal may be unstable against one.", "The values with spin–orbit coupling rest on a further run, with no atom moved. All the others leave it out. In our tests on six compounds, our DFT code and VASP differed by 0.01 eV per atom on average in the coupling's effect on the formation energy.", "The hull is built from a list of measured and predicted phases of these elements, in the same method. Most of those were relaxed by a learned potential and then loosely by DFT, which in a few left the potential's cell as it was.", "In our tests the cohesive energies of 22 transition metals missed by 0.4 eV per atom on average, and a compound carries its elements' errors in proportion.", "The states at the Fermi level are averaged over about 0.1 eV.", "A label such as Pt1 counts that element's sites, in the structure's order.", "The formation energy is relative to hcp Sc (ferromagnetic in r²SCAN, unlike the real metal; the moments lower that metal by about 40 meV per Sc atom), fcc Pt and α-Ga.", "Our list of phases has no other structure of this formula, so none was compared."], "structure": {"cell": {"a": 3.956, "c": 7.845}, "sites": [["Sc", "1a", 0, 0, 0], ["Pt", "1c", 0.5, 0.5, 0], ["Pt", "1d", 0.5, 0.5, 0.5], ["Pt", "4i", 0, 0.5, 0.2544], ["Ga", "1b", 0, 0, 0.5]], "relaxed_in": "r²SCAN", "before_relaxation": {"source": "a calculated one from the Alexandria database", "space_group": "P4/mmm", "cell": {"a": 3.99, "c": 7.913}, "sites": [["Sc", "1a", 0, 0, 0], ["Pt", "1c", 0.5, 0.5, 0], ["Pt", "1d", 0.5, 0.5, 0.5], ["Pt", "4i", 0, 0.5, 0.254], ["Ga", "1b", 0, 0, 0.5]]}}, "values": {"formation_energy_eV_per_atom": -0.799, "energy_above_hull_meV_per_atom": 0, "cohesive_energy_eV_per_atom": 5.92, "band_gap_eV": 0.0, "states_at_fermi_level_per_eV_per_atom": 0.66, "unenhanced_sommerfeld_coefficient_mJ_per_K2_per_mol_of_atoms": 1.56, "density_g_per_cm3": 17.39, "volume_Å3_per_atom": 15.34, "magnetic_order": "none", "formation_energy_with_spin_orbit_eV_per_atom": -0.766, "band_gap_with_spin_orbit_eV": 0.0, "states_at_fermi_level_with_spin_orbit_per_eV_per_atom": 0.69, "dimensions_of_bonding": 3, "is_polar": false, "nearest_neighbours_Å": {"Pt–Ga": 2.76, "Pt–Pt": 2.76, "Sc–Pt": 2.8}, "neighbours": {"Sc": "12 Pt (4 at 2.80 and 8 at 2.81 Å) [cuboctahedron]", "Pt1": "4 Sc at 2.80 Å and 8 Pt at 2.81 Å [cuboctahedron]", "Pt2": "8 Pt at 2.76 Å and 4 Ga at 2.80 Å [cuboctahedron]", "Pt3": "8 Pt (2 at 2.76, 4 at 2.80 and 2 at 2.81 Å), 2 Ga at 2.76 Å and 2 Sc at 2.81 Å [cuboctahedron]", "Ga": "12 Pt (8 at 2.76 and 4 at 2.80 Å) [cuboctahedron]"}, "shortest_distances_of_other_pairs_Å": {"Sc–Ga": 3.92, "Sc–Sc": 3.96, "Ga–Ga": 3.96}, "lowest_mixture_of_other_formulas": [{"formula": "Pt3Ga", "space_group": "P4/mbm", "share_of_atoms": 0.5, "formation_energy_eV_per_atom": -0.48, "structure_is_from": "the Materials Project"}, {"formula": "ScPt3", "space_group": "Pm-3m", "share_of_atoms": 0.5, "formation_energy_eV_per_atom": -1.119, "structure_is_from": "the Materials Project"}], "energy_above_that_mixture_meV_per_atom": 0}, "notes_on_the_results": {"notes": ["The relaxed crystal is itself among the listed phases, one from Alexandria.", "No lower state came from starting with parallel or opposed spins."]}, "run_times": {"relaxation_and_ground_state": ["The learned potential PET-MAD, first guess at the structure, which DFT may not use (8 atoms): 15 s on 4 vCPUs (AMD EPYC).", "Our DFT code, r²SCAN single point, 11 runs (8 atoms): from 7 s (64 k-points, spin-polarised) to 33 s (294 k-points, spin-polarised, light settings) on 4 vCPUs (AMD EPYC), summing to 2.8 min.", "Our DFT code, r²SCAN relaxation (8 atoms, 294 k-points, 5 steps): 23 s on 4 vCPUs (AMD EPYC).", "Our DFT code, r²SCAN relaxation (8 atoms, 810 k-points, 4 steps): 9 s on 16 vCPUs (AMD EPYC).", "Our DFT code, r²SCAN single point with band energies (8 atoms, 384 k-points, bands at 186 k-points): 27 s on 4 vCPUs (AMD EPYC).", "Our DFT code, r²SCAN single point with density of states (8 atoms, 144 k-points, 1,152-point k-mesh for the density of states): 19 s on 4 vCPUs (AMD EPYC).", "Our DFT code, r²SCAN+SOC single point with density of states (8 atoms, 144 k-points, 1,152-point k-mesh for the density of states): 17 s on 16 vCPUs (AMD EPYC).", "Together these used 24 vCPU-minutes."]}}